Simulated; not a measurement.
{"formula": "Ca2Mg3Cu", "space_group": "P6_3/mmc", "property": "plasma frequency and Fermi velocity", "method": {"name": "r²SCAN", "program": "The DFT code and BoltzTraP2 26.3.1", "known_error": "In our tests on 28 metals, its plasma frequencies missed the measured ones by 13% in the median and were mostly too high, most of all in the magnets Fe and FeSn, at 1.7 and 2.6 times the measured."}, "notes": ["BoltzTraP2 interpolated the bands from 1001 irreducible k-points. The sums over the Fermi surface are at 300 K, without spin–orbit coupling. The plasma frequency is Drude's, unscreened. All electrons are taken to have one mean free path λ, which isn't calculated. Correlations that make electrons heavier are left out."], "values": {"plasma_frequency_eV": 4.42, "rms_fermi_velocity_1e5_m_per_s": 5.1, "resistivity_times_mean_free_path_1e-16_ohm_m2": 14.5, "lowest_plasma_frequency_eV": 4.3, "highest_plasma_frequency_eV": 4.65, "resistivity_times_mean_free_path_along_best_axis_1e-16_ohm_m2": 14.4, "resistivity_times_mean_free_path_along_worst_axis_1e-16_ohm_m2": 14.8}, "structure": {"cell": {"a": 6.058, "c": 9.429}, "sites": [["Ca", "4f", "1/3", "2/3", 0.0574], ["Mg", "6h", 0.8387, 0.6774, 0.25], ["Cu", "2a", 0, 0, 0]], "relaxed_in": "r²SCAN", "starting_structure": "a calculated one from the Alexandria database"}, "ground_state": {"method": "r²SCAN", "program": "dft", "energy_above_hull_meV_per_atom": 56, "magnetic_order": "none"}, "notes_on_the_results": {"notes": ["The plasma frequency is 4.30 eV in the ab plane and 4.65 along c, with a root mean square of 4.42. On their own k-mesh, these sums have 0.72 states per eV and atom at the Fermi level.", "The resistivity times λ is 14.4 × 10⁻¹⁶ Ω m² in the ab plane and 14.8 along c, with a harmonic mean of 14.5."]}, "run_times": {"this_property": ["r²SCAN single point with band energies (12 atoms, 245 k-points, bands at 30 k-points): 18 s on 4 vCPUs (AMD EPYC).", "r²SCAN single point with band energies, 8 runs (12 atoms, 245 k-points): from 11 s (bands at 64 k-points) to 29 s (bands at 1,001 k-points) on 16 vCPUs (AMD EPYC), summing to 2.2 min.", "BoltzTraP2, band interpolation and Boltzmann transport, 5 runs (12 atoms, 7 bands): from 7 s (30 irreducible k-points) to 21 s (1,001 irreducible k-points) on 4 vCPUs (AMD EPYC), summing to 59 s.", "Together these used 40 vCPU-minutes."]}}